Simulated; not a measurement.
{"formula": "Ce3NiGa10", "space_group": "Pmmm", "property": "a calculation that gave no result", "of": {"calculation": "relaxation and ground state"}, "method": {"name": "r²SCAN", "program": "dft"}, "structure": {"cell": {"a": 4.224, "b": 4.31, "c": 15.269}, "sites": [["Ce", "1a", 0, 0, 0], ["Ce", "2r", 0, 0.5, 0.2543], ["Ni", "1g", 0, 0.5, 0.5], ["Ga", "2q", 0, 0, 0.4158], ["Ga", "2s", 0.5, 0, 0.1581], ["Ga", "2s", 0.5, 0, 0.3154], ["Ga", "2t", 0.5, 0.5, 0.0808], ["Ga", "2t", 0.5, 0.5, 0.415]], "relaxed_in": null, "starting_structure": "a calculated one from the Materials Project"}, "notes_on_the_results": {"notes": ["The electrons settled in another state when the bands were calculated."]}, "run_times": {"relaxation_and_ground_state": ["r²SCAN single point, 6 runs (14 atoms): from 61 s (112 k-points, light settings) to 7.4 min (112 k-points, spin-polarised, light settings) on 4 vCPUs (AMD EPYC), summing to 20 min.", "r²SCAN single point, 13 runs (spin-polarised): from 80 s (14 atoms, 128 k-points, light settings) to 4.8 min (28 atoms, 64 k-points, light settings) on 16 vCPUs (AMD EPYC), summing to 37 min.", "r²SCAN single point, 2 runs (28 atoms, 180 k-points, spin-polarised): 46 to 49 min each on 32 vCPUs (Intel Xeon).", "r²SCAN relaxation (14 atoms, 140 k-points, spin-polarised, 5 steps): 2.8 min on 16 vCPUs (AMD EPYC).", "r²SCAN relaxation, 4 runs (28 atoms, spin-polarised): from 34 min (72 k-points, 5 steps) to 83 min (180 k-points, 4 steps) on 32 vCPUs, summing to 4.3 h.", "r²SCAN relaxation, with its SCF unconverged, 4 runs (28 atoms, spin-polarised): from 7.2 min (72 k-points) to 14 min (180 k-points) on 16 vCPUs (AMD EPYC), summing to 42 min.", "r²SCAN single point, with its SCF unconverged, 2 runs (28 atoms, 180 k-points, spin-polarised): 14 to 19 min each on 16 vCPUs (AMD EPYC).", "r²SCAN single point with band energies, with its SCF unconverged, 3 runs (28 atoms, 180 k-points, bands at 133 k-points, spin-polarised): 13 to 20 min each on 16 vCPUs (AMD EPYC), summing to 47 min.", "r²SCAN single point with band energies, 3 runs (28 atoms, 180 k-points, bands at 133 k-points, spin-polarised): 24 to 26 min each on 32 vCPUs, summing to 74 min.", "r²SCAN single point with band energies (28 atoms, 180 k-points, bands at 133 k-points, spin-polarised): 11 min on 16 vCPUs (AMD EPYC).", "Together these used 276 vCPU-hours."]}}